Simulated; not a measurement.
{"formula": "AgCuGa2Te2Se2", "space_group": "C2", "property": "point defect", "of": {"defect": "Cu vacancy"}, "method": {"name": "r²SCAN+rVV10 supercell at one k-point, searched from several starting structures in PBEsol, corrected for its size, and set against HSE06's band edges", "program": "VASP 6.6.1, with our DFT code for the band edges and the permittivity, and pydefect 0.10.1 for the correction", "known_error": "This sort of defect wasn't checked systematically, but donors' levels deeper than 0.1 eV were 0.4 eV from measured ones on average, and anion vacancies' 0.6 eV; formation energies were 0.5 eV off for Schottky and Frenkel pairs, nearly all in halides, and a like calculation of neutral oxygen vacancies was 0.8 eV off."}, "notes": ["Charges from +1 to −1 were calculated, in a supercell of 48 atoms whose images lie 11.1 Å apart. There, at one mean-value k-point, away from Γ, VASP relaxed six defect structures with PBEsol, and then, with r²SCAN+rVV10, the best at each charge that the defect held. A relaxation stops, often at its first step in the second functional, once it is predicted to gain under 4 meV more in the first or 8 meV in the second, and that gain is counted. One that runs out of steps may have up to 50 meV left. The size correction (after Kumagai and Oba) uses a static permittivity of 12.0 to 12.6 by axis.", "The remaining notes are on the crystal's structure and ground state.", "r²SCAN+rVV10 puts Cu's and Ag's filled d levels too high, so such a compound's gap is typically 0.6 to 1.1 eV too narrow, and can close.", "With spin–orbit coupling a gap in r²SCAN+rVV10 is usually too narrow, so it needn't be nearer the real one than the gap without."], "caution": "Some of these results are doubtful; see the notes after them.", "values": {"host_band_gap_eV": 1.19, "stable_charges": [0, -1], "transition_levels": [{"charges": "0/-1", "above_valence_band_eV": 0.04, "below_conduction_band_eV": 1.15, "kind": "shallow acceptor"}], "formation_energy_with_fermi_level_at_valence_band_top_eV": {"0": 0.34, "-1": 0.39}, "formation_energy_with_fermi_level_in_mid_gap_eV": -0.21, "growth_for_these_energies": {"favours_the_defect": "most", "chemical_potentials_from_elements_at_0_K_eV": {"Cu": -0.29}, "in_equilibrium_with": ["the phases into which the crystal would decompose, in its place", "elemental Te", "solid AgGaTe₂ from the Materials Project", "solid CuGaSe₂ from the Materials Project", "solid Ag₂Te from the Materials Project", "solid Ga₂Se₃ from the Materials Project"]}, "opposite_growth": {"chemical_potentials_from_elements_at_0_K_eV": {"Cu": -0.07}, "in_equilibrium_with": ["the phases into which the crystal would decompose, in its place", "elemental Ag", "solid AgGaTe₂ from the Materials Project", "solid CuGaTe₂ from the Materials Project"], "adds_to_formation_energy_eV": 0.22}}, "structure": {"cell": {"a": 8.38, "b": 11.56, "c": 5.911, "beta": 134.21}, "sites": [["Ag", "2a", 0, 0, 0], ["Cu", "2b", 0, 0.7792, 0.5], ["Ga", "2a", 0, 0.5096, 0], ["Ga", "2b", 0, 0.2717, 0.5], ["Te", "4c", 0.2378, 0.6477, 0.9853], ["Se", "4c", 0.2315, 0.3855, 0.466]], "relaxed_in": "r²SCAN+rVV10", "starting_structure": "a calculated one from the Materials Project"}, "ground_state": {"method": "r²SCAN+rVV10", "program": "our DFT code", "energy_above_hull_meV_per_atom": 34, "magnetic_order": "none"}, "notes_on_the_results": {"notes": ["Aligned by the mean electrostatic potential, HSE06's valence-band top lies 0.37 eV below r²SCAN+rVV10's, and its conduction-band bottom 0.23 eV above r²SCAN+rVV10's, whose gap is 0.59 eV with the supercell's settings. These values leave out spin–orbit coupling, which narrows the ground state's gap by 0.12 eV. Unless it is said below, a deep level stays put while those edges move, so its depth changes by that edge's shift.", "The level (0/−1) is shallow: no deeper state of its hole was found by a search that began in PBEsol, and a hydrogen-like model with a calculated band mass of 0.51 free-electron masses binds it by roughly 0.045 eV.", "At a charge of −1, its 2 nearest Se (at first 2.45 Å away) move by under 0.05 Å on average, and its 2 nearest Te (at first 2.56 Å away) move about 0.25 Å inwards.", "These energies put the crystal 34 meV per atom above its competing phases of other formulas, so it is taken as level with them, which narrows the chemical potentials' range or fixes them.", "With the Fermi level less than 0.81 eV below the conduction-band bottom its energy is below zero, so it would form until it had pushed the Fermi level back."]}, "run_times": {"this_property": ["Our DFT code, r²SCAN single point, 2 runs (8 atoms): 11 s (48 k-points) and 45 s (200 k-points) on 4 vCPUs (Intel Xeon).", "Our DFT code, r²SCAN single point with band energies, 3 runs (8 atoms): from 13 s (112 k-points, bands at 4 k-points) to 39 s (120 k-points, bands at 180 k-points) on 4 vCPUs, summing to 75 s.", "Our DFT code, HSE06 single point with band energies (8 atoms, 75 k-points, bands at 2 k-points): 1.9 min on 16 vCPUs (Intel Xeon 6975P-C).", "Our DFT code, r²SCAN DFPT Γ-point phonons, permittivity and Born charges with their ground state (8 atoms, 200 k-points, further k-points of its own for the field's response): 2.9 min on 16 vCPUs (AMD EPYC).", "pydefect, finite-size charge corrections, 5 runs: 1 to 2 s each on 4 vCPUs, summing to 8 s.", "Its runs, timed or not, include those on the perfect crystal, and any on an element, but not those behind its hull of competing phases."]}}